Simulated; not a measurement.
{"formula": "La3Ag5Zn6", "space_group": "Immm", "property": "electric field gradients and quadrupole couplings", "method": {"name": "r²SCAN", "program": "dft", "known_error": "In our tests on 74 crystals, 83 quadrupole couplings of various elements lay typically 10% from the measured ones, and within 25% four times in five, though small ones can be far off."}, "notes": ["The gradients are for atoms at rest. Vzz is the tensor's principal value of largest size. A coupling is the size of eQVzz/h, for the isotope's tabulated quadrupole moment Q (Stone, IAEA, INDC(NDS)-0833, 2021). A site's number counts its element's sites in the structure's order."], "caution": "Some of these results are doubtful; see the notes after them.", "values": {"sites": {"La1": {"Vzz_1e21_V_per_m2": 2.51, "asymmetry": 0.65, "Vzz_axis": "along b", "isotope": "139La", "quadrupole_coupling_size_MHz": 12.5, "highest_NQR_line_MHz": 2.56}, "La2": {"Vzz_1e21_V_per_m2": -6.89, "asymmetry": 0.42, "Vzz_axis": "along a", "isotope": "139La", "quadrupole_coupling_size_MHz": 34.3, "highest_NQR_line_MHz": 7.22}, "Ag1": {"Vzz_1e21_V_per_m2": -5.41, "asymmetry": 0.34}, "Ag2": {"Vzz_1e21_V_per_m2": -6.85, "asymmetry": 0.34}, "Zn1": {"Vzz_1e21_V_per_m2": -3.63, "asymmetry": 0.9, "isotope": "67Zn", "quadrupole_coupling_size_MHz": 10.7, "highest_NQR_line_MHz": 2.88}, "Zn2": {"Vzz_1e21_V_per_m2": 4.4, "asymmetry": 0.12, "isotope": "67Zn", "quadrupole_coupling_size_MHz": 13.0, "highest_NQR_line_MHz": 3.89}}}, "structure": {"cell": {"a": 4.497, "b": 9.479, "c": 13.478}, "sites": [["La", "2a", 0, 0, 0], ["La", "4i", 0, 0, 0.2999], ["Ag", "2d", 0.5, 0, 0.5], ["Ag", "8l", 0, 0.3503, 0.3354], ["Zn", "4h", 0, 0.1939, 0.5], ["Zn", "8l", 0, 0.2891, 0.1275]], "relaxed_in": "r²SCAN", "starting_structure": "a calculated one from the Alexandria database"}, "ground_state": {"method": "r²SCAN", "program": "dft", "energy_above_hull_meV_per_atom": 35, "magnetic_order": "none"}, "notes_on_the_results": {"notes": ["At Ag1, Ag2, Zn1 and Zn2, a coarser mesh of k-points may change the gradient by up to a quarter, or by 0.04 × 10²¹ V/m² where it is small.", "Where the asymmetry is near 1, Vzz's sign and axis say little."]}, "run_times": {"this_property": ["r²SCAN single point with electric field gradients, 2 runs (14 atoms): 23 s (324 k-points) and 32 s (675 k-points) on 16 vCPUs (Intel Xeon)."]}}